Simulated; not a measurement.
{"formula": "BaSr(SeO4)2", "space_group": "R-3", "property": "orbital make-up of the electronic states", "method": {"name": "r²SCAN, with Löwdin's projections of the states", "program": "our DFT code", "known_error": "In our tests on 61 crystals, our DFT code and VASP agreed within 0.05 eV on a centre and 1 point on a share nine times in ten, but another choice of orbitals often changes a share by 10 to 60% of itself, and typically moves a centre by 0.1 eV, or by 0.3 for an early metal's d and 0.7 for a metal's p."}, "notes": ["Our DFT code projects the states on free atoms' orbitals, made orthogonal by Löwdin's method, and our own script averages over energy, so counts and shares are approximate.", "A shell's centre is the mean energy of the middle 80% of its filled states, over all its element's atoms, and its marks are the means around their 10% and 90% points. Its count includes its share of the bonds, so a formally empty shell has one too.", "What a shell has below the lowest energy that is counted, as in the 2s bands of N, O and F, is left out, so its count can be short.", "Energies are from the valence-band top, and states are counted down to −12 eV, or −17 for Ba 5p. A shell may have gaps between its marks, so its centre is a mean and needn't be a level. Weight in a distant band can pull a mark far out, and the centre too.", "The shares of the highest filled and the lowest empty state are means over any states that are degenerate with them. Those within 0.3 eV can differ, since a flatter band nearby can outweigh that state.", "The empty d shells of Ba and Sr are projected on for the shares, and not for the counts.", "The d shells of Ba and Sr are wide enough to take in part of the neighbours' states, so their weight in the filled states can be too high.", "These states are calculated without spin–orbit coupling, which would split Ba 5p and Se 4p.", "The remaining notes are on the crystal's structure and ground state.", "The gap in r²SCAN is typically 20 to 30% too narrow, by our tests."], "caution": "Some of these results are doubtful; see the notes after them.", "values": {"filled_shells": {"Ba 5p": {"electrons_per_atom": 6.0, "centre_eV": -9.95, "lower_mark_eV": -10.0, "upper_mark_eV": -9.3}, "Se 4p": {"electrons_per_atom": 1.4, "centre_eV": -4.84, "lower_mark_eV": -5.1, "upper_mark_eV": -3.9}, "O 2p": {"electrons_per_atom": 4.9, "centre_eV": -1.77, "lower_mark_eV": -5.2, "upper_mark_eV": -0.2}}, "shares_within_0.3_eV_of_the_valence_band_top_percent": {"O 2p": 97, "Ba 5d": 1, "the rest": 1}, "shares_within_0.3_eV_of_the_conduction_band_bottom_percent": {"O 2p": 30, "the rest": 69}, "shares_of_the_highest_filled_state_percent": {"O 2p": 98, "the rest": 1}, "shares_of_the_lowest_empty_state_percent": {"O 2p": 27, "the rest": 73}}, "structure": {"cell": {"a": 5.334, "c": 23.062}, "sites": [["Ba", "3a", 0, 0, 0], ["Sr", "3b", 0, 0, 0.5], ["Se", "6c", 0, 0, 0.2548], ["O", "6c", 0, 0, 0.3262], ["O", "18f", 0.0219, 0.3967, 0.4346]], "relaxed_in": "r²SCAN", "starting_structure": "a calculated one from the Alexandria database"}, "ground_state": {"method": "r²SCAN", "program": "our DFT code", "energy_above_hull_meV_per_atom": 52, "magnetic_order": "none"}, "notes_on_the_results": {"notes": ["The highest energy at which Ba 5p holds most of the states is −9.83 eV, and the next band begins 0.70 eV above that.", "The rest of the states lies in shells that aren't named, such as most elements' outer s, or in no orbital, as between the atoms. At the conduction-band bottom it is so large that the named shells are a poor description. Most metals' empty p shells aren't projected on, so their neighbours' counts and shares take in part of that weight."]}, "run_times": {"this_property": ["Our DFT code, r²SCAN single point with density of states, 2 runs (12 atoms, 6×6×6 k-mesh, 12×12×12 k-mesh for the density of states): 19 s each on 16 vCPUs (AMD EPYC).", "Of these, the runs added for the analysis of the shells (methods run: r²SCAN) used 5.1 vCPU-minutes.", "Of these, the runs added for the analysis of the band edges (methods run: r²SCAN) used 5.1 vCPU-minutes.", "A calculation may also rest on runs that weren't added for it."]}}